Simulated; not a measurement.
{"formula": "Zr3TiS8", "space_group": "R-3m", "property": "Seebeck coefficient against doping and temperature", "of": {"carriers": "holes"}, "method": {"name": "Boltzmann equation at a constant relaxation time, on HSE06's bands with spin–orbit coupling, as our own script fitted them to its levels and r²SCAN's", "program": "The DFT code and BoltzTraP2 26.3.1", "known_error": "In our tests on 16 doped crystals with gaps under 1 eV in r²SCAN, it missed 66 measured coefficients by 20 μV/K in the median, and nine in ten by under 70."}, "notes": ["BoltzTraP2 interpolated the bands from 440 k-points that symmetry leaves distinct, and misses further points near the edges by about 2 meV.", "Each mass is that of one parabolic band with as many holes and the same conductivity or Seebeck coefficient.", "The values without an axis are for grains of all orientations side by side.", "While one sign of carrier conducts, the coefficient depends on how the relaxation time changes with energy, and not on its length. The second set of values has scattering in proportion to the density of states, which in doped crystals missed measurements by more, nearly always falling short, and sometimes had the wrong sign.", "The highest power factor is sought among the dopings of 10¹⁷ to 10²¹ per cm³ that give the coefficient the carriers' own sign, and leave the Fermi level within 0.5 eV of the gap.", "Doping only moves the Fermi level in the static crystal's bands, which is crude at 10²¹ per cm³. Phonon drag and polarons are left out, and whether the crystal can be so doped or so heated isn't calculated."], "caution": "Some of these results are doubtful; see the notes after them.", "values": {"net_doping_per_cm3": [1e+18, 1e+19, 1e+20, 1e+21], "seebeck_coefficient_microvolt_per_K": {"300 K": [610, 412, 216, 61], "600 K": [683, 485, 288, 110], "900 K": [719, 530, 333, 145]}, "seebeck_coefficient_with_scattering_by_density_of_states_microvolt_per_K": {"300 K": [566, 371, 192, 41], "600 K": [653, 455, 260, 85], "900 K": [676, 498, 301, 116]}, "seebeck_coefficient_by_axis_microvolt_per_K": {"a": {"300 K": [622, 425, 234, 77], "600 K": [711, 512, 316, 130], "900 K": [741, 556, 358, 163]}, "c": {"300 K": [601, 403, 203, 37], "600 K": [656, 458, 260, 78], "900 K": [690, 496, 298, 111]}}, "conductivity_over_relaxation_time_1e18_per_ohm_m_s": {"300 K": [0.035, 0.35, 3.5, 33], "600 K": [0.034, 0.34, 3.4, 34], "900 K": [0.034, 0.34, 3.4, 33]}, "conductivity_over_relaxation_time_by_axis_1e18_per_ohm_m_s": {"a": {"300 K": [0.022, 0.22, 2.2, 30], "600 K": [0.026, 0.26, 2.6, 31], "900 K": [0.029, 0.29, 2.9, 32]}, "c": {"300 K": [0.061, 0.61, 6.0, 41], "600 K": [0.051, 0.51, 5.0, 38], "900 K": [0.044, 0.44, 4.3, 34]}}, "undoped_seebeck_coefficient_microvolt_per_K": {"900 K": -2}, "undoped_seebeck_coefficient_with_scattering_by_density_of_states_microvolt_per_K": {"900 K": -299}, "undoped_seebeck_coefficient_by_axis_microvolt_per_K": {"a": {"900 K": -169}, "c": {"900 K": 386}}, "undoped_conductivity_over_relaxation_time_1e18_per_ohm_m_s": {"900 K": 0.0047}, "undoped_conductivity_over_relaxation_time_by_axis_1e18_per_ohm_m_s": {"a": {"900 K": 0.0049}, "c": {"900 K": 0.0042}}, "undoped_carriers_of_each_sign_per_cm3": {"900 K": 6.8e+16}, "fermi_level_below_the_valence_band_top_eV": {"300 K": [-0.12, -0.06, 0.01, 0.16], "600 K": [-0.29, -0.17, -0.04, 0.15], "900 K": [-0.47, -0.3, -0.11, 0.13]}, "conductivity_mass_in_electron_masses": {"300 K": [0.8, 0.8, 0.81, 0.84], "600 K": [0.82, 0.83, 0.83, 0.84], "900 K": [0.84, 0.84, 0.84, 0.85]}, "seebeck_mass_in_electron_masses": {"300 K": [2.5, 2.5, 2.4, 2.1], "600 K": [2.2, 2.2, 2.2, 2.0], "900 K": [2.1, 2.1, 2.0, 1.9]}, "highest_power_factor_over_relaxation_time_1e10_W_per_m_K2_s": {"300 K": 17, "600 K": 42, "900 K": 70}, "doping_at_that_power_factor_per_cm3": {"300 K": 2e+20, "600 K": 6e+20, "900 K": 9e+20}, "seebeck_coefficient_at_that_power_factor_microvolt_per_K": {"300 K": 162, "600 K": 147, "900 K": 154}, "gap_of_these_bands_eV": 1.28}, "structure": {"cell": {"a": 7.235, "c": 17.923}, "sites": [["Zr", "9d", 0.5, 0, 0.5], ["Ti", "3b", 0, 0, 0.5], ["S", "6c", 0, 0, 0.2482], ["S", "18h", 0.16, 0.84, 0.5792]], "relaxed_in": "r²SCAN+rVV10", "starting_structure": "a calculated one from the Alexandria database"}, "ground_state": {"method": "r²SCAN+rVV10", "program": "dft", "energy_above_hull_meV_per_atom": 26, "magnetic_order": "none"}, "notes_on_the_results": {"notes": ["The bands are r²SCAN's, corrected by a fit to HSE06's own levels at 43 k-points. Near the edges the fit misses a point that is left out of it by about 2 meV, on average.", "The bands have a gap of 1.28 eV, against a gap of 0.78 eV in r²SCAN with spin–orbit coupling.", "Within 0.3 eV of their top, the valence bands have maxima at Γ (one valley), at a point near k = (0.11, 0.11, 0) (one valley, 0.01 eV lower), at Γ (one valley, 0.02 eV lower) and at Γ (one valley, 0.14 eV lower). Here k is in the reciprocal axes of the conventional cell. Valleys with a barrier of under 15 meV between them count as one.", "At 900 K and light doping, the undoped crystal's own electrons and holes shrink the second set's values, which then hang on the gap.", "The undoped values hang on the gap, and the coefficient above all on the assumption that electrons and holes have the same relaxation time. At 900 K they hold only for a perfect crystal, since a real one's defects can outnumber so few carriers. At 300 and 600 K the gap is too wide for the sums to give them.", "The remaining notes are on the crystal's structure and ground state.", "The crystal's relaxation began in space group C2/m with 12 atoms in the primitive cell, and ended within 0.03 Å of the higher symmetry of space group R-3m.", "At its size, the gap in r²SCAN+rVV10 is typically 20 to 40% too narrow, by our tests, and can be under half the real one."]}, "run_times": {"this_property": ["r²SCAN single point, 2 runs (12 atoms): 12 s (48 k-points) and 15 s (5×5×5 k-mesh) on 4 vCPUs (AMD EPYC).", "r²SCAN single point with band energies, 4 runs (12 atoms, 100 k-points): from 6 s (bands at 38 k-points) to 13 s (bands at 146 k-points) on 16 vCPUs (AMD EPYC), summing to 34 s.", "r²SCAN+SOC single point with band energies, 7 runs (12 atoms, 72 k-points): from 11 s (bands at 7 k-points) to 34 s (bands at 128 k-points) on 16 vCPUs, summing to 2.8 min.", "Gaussian-process model of a hybrid's correction to the bands, 3 runs: 2 s each on 4 vCPUs (AMD EPYC), summing to 6 s.", "HSE06+SOC single point with band energies, 2 runs (12 atoms, 16 k-points, light settings): 2.0 min (bands at 20 k-points) and 4.6 min (bands at 16 k-points) on 16 vCPUs.", "BoltzTraP2, band interpolation and Boltzmann transport (12 atoms, 10 bands, 440 irreducible k-points): 5 s on 4 vCPUs (AMD EPYC).", "BoltzTraP2, band interpolation and search for valleys (12 atoms, 10 bands, 440 irreducible k-points): 3 s on 4 vCPUs (AMD EPYC).", "Together these used 2.7 vCPU-hours."]}}